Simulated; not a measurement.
{"formula": "Fe3Ni4Rh", "space_group": "Pmma", "property": "relaxed structure and formation energy", "method": {"name": "r²SCAN", "program": "dft", "known_error": "On magnetic metals in our tests, it missed measured formation enthalpies by 0.08 eV per atom and volumes by 2% on average. Its competing phases and elements may have used any of our builds. Put on one zero, their energies agreed within 0.13 meV per atom in nine of ten, but about one magnetic run in fifty ended in another state."}, "notes": ["A learned potential took the relaxation's first steps, and DFT finished it. No distortion of lower symmetry was looked for, except any that an order of spins or orbitals brings, so the crystal may be unstable against one.", "The hull is built from a list of measured and predicted phases of these elements, in the same method. Most of those were relaxed by a learned potential and then loosely by DFT, which in a few left the potential's cell as it was.", "In our tests the cohesive energies of 22 transition metals missed by 0.4 eV per atom on average, and a compound carries its elements' errors in proportion.", "The states at the Fermi level are averaged over about 0.1 eV.", "A label such as Fe1 counts that element's sites, in the structure's order.", "The formation energy is relative to ferromagnetic bcc Fe, ferromagnetic fcc Ni and fcc Rh.", "Our list of phases has no other structure of this formula, so none was compared.", "r²SCAN puts the magnetic metals Cr, Fe and Co too low in energy beside many of their compounds, so one that has been made can seem unstable, most of all where that element is among its competing phases. In our tests, the formation energies of CoSb, Co₂P, Zr₂Co, HfCo₂, FeGe, FeSi and Cr₃Si lay about 0.1 to 0.2 eV per atom above measured ones, but those of Pt's alloys with Cr or Fe (CrPt₃, FePt, FePt₃ and Fe₃Pt) lay about as far below.", "The calculation leaves out spin–orbit coupling, which is strong on Rh, and can change or remove the moments, and with them the order and any gap.", "r²SCAN can give a metal moments that are too large, or that the real one lacks, and can choose the wrong order."], "structure": {"cell": {"a": 8.304, "b": 5.057, "c": 4.396}, "sites": [["Fe", "2a", 0, 0, 0], ["Fe", "2e", 0.25, 0, 0.3405], ["Fe", "2f", 0.25, 0.5, 0.335], ["Ni", "4h", 0, 0.2473, 0.5], ["Ni", "4k", 0.25, 0.249, 0.8285], ["Rh", "2b", 0, 0.5, 0]], "relaxed_in": "r²SCAN", "before_relaxation": {"source": "a calculated one from the Alexandria database", "space_group": "Pmma", "cell": {"a": 8.324, "b": 5.096, "c": 4.437}, "sites": [["Fe", "2a", 0, 0, 0], ["Fe", "2e", 0.25, 0, 0.3322], ["Fe", "2f", 0.25, 0.5, 0.3349], ["Ni", "4h", 0, 0.2465, 0.5], ["Ni", "4k", 0.25, 0.2482, 0.826], ["Rh", "2b", 0, 0.5, 0]]}}, "values": {"formation_energy_eV_per_atom": -0.096, "energy_above_hull_meV_per_atom": 62, "cohesive_energy_eV_per_atom": 4.85, "band_gap_eV": 0.0, "states_at_fermi_level_per_eV_per_atom": 0.66, "unenhanced_sommerfeld_coefficient_mJ_per_K2_per_mol_of_atoms": 1.57, "density_g_per_cm3": 9.09, "volume_Å3_per_atom": 11.54, "magnetic_order": "ferromagnetic", "kind_of_order_is_decided_in_this_method": true, "net_moment_μB_per_formula_unit": 12.5, "dimensions_of_bonding": 3, "is_polar": false, "nearest_neighbours_Å": {"Fe–Ni": 2.49, "Ni–Ni": 2.5, "Fe–Rh": 2.53}, "neighbours": {"Fe1": "2 Rh at 2.53 Å, 8 Ni (4 at 2.53 and 4 at 2.54 Å) and 2 Fe at 2.56 Å [cuboctahedron]", "Fe2": "8 Ni (2 at 2.49, 4 at 2.52 and 2 at 2.58 Å) and 4 Fe (2 at 2.53 and 2 at 2.56 Å) [anticuboctahedron]", "Fe3": "8 Ni (2 at 2.51, 4 at 2.54 and 2 at 2.56 Å), 2 Fe at 2.53 Å and 2 Rh at 2.55 Å [anticuboctahedron]", "Ni1": "4 Ni (1 at 2.50, 2 at 2.53 and 1 at 2.56 Å), 6 Fe (2 at 2.52, 2 at 2.53 and 2 at 2.54 Å) and 2 Rh at 2.54 Å [cuboctahedron]", "Ni2": "6 Fe at 2.49 to 2.58 Å, 4 Ni (1 at 2.52, 2 at 2.53 and 1 at 2.54 Å) and 2 Rh at 2.55 Å [anticuboctahedron]", "Rh": "4 Fe (2 at 2.53 and 2 at 2.55 Å) and 8 Ni (4 at 2.54 and 4 at 2.55 Å) [cuboctahedron]"}, "lowest_mixture_of_other_formulas": [{"formula": "FeNi3", "space_group": "Pm-3m", "share_of_atoms": 0.667, "formation_energy_eV_per_atom": -0.13, "structure_is_from": "the Materials Project"}, {"formula": "Fe5Rh3", "space_group": "Cmmm", "share_of_atoms": 0.333, "formation_energy_eV_per_atom": -0.212, "structure_is_from": "Alexandria"}], "energy_above_that_mixture_meV_per_atom": 62}, "run_times": {"relaxation_and_ground_state": ["The learned potential PET-OMat, first guess at the structure, which DFT may not use (16 atoms): 17 s on 4 vCPUs (AMD EPYC).", "r²SCAN single point, 2 runs (16 atoms): 22 s (252 k-points, light settings) and 24 s (48 k-points, spin-polarised) on 4 vCPUs (Intel Xeon).", "r²SCAN single point, 29 runs (spin-polarised): from 8 s (16 atoms, 252 k-points, light settings) to 3.5 min (32 atoms, 240 k-points) on 16 vCPUs, summing to 25 min.", "r²SCAN relaxation, 3 runs (spin-polarised, 6 steps): from 40 s (16 atoms, 216 k-points) to 1.9 min (32 atoms, 108 k-points) on 16 vCPUs, summing to 3.3 min.", "r²SCAN single point with band energies (16 atoms, 448 k-points, bands at 240 k-points, spin-polarised): 32 s on 16 vCPUs (AMD EPYC).", "Together these used 7.9 vCPU-hours."]}}